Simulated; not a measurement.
{"formula": "Ag2MgGeS4", "space_group": "I-4", "property": "Seebeck coefficient against doping and temperature", "of": {"carriers": "holes"}, "method": {"name": "Boltzmann equation at a constant relaxation time, on HSE06's bands with spin–orbit coupling, as our own script fitted them to its levels and r²SCAN's", "program": "The DFT code and BoltzTraP2 26.3.1"}, "notes": ["BoltzTraP2 interpolated the bands from 253 k-points that symmetry leaves distinct, and misses further points near the edges by about 1 meV.", "Each mass is that of one parabolic band with as many holes and the same conductivity or Seebeck coefficient.", "The values without an axis are for grains of all orientations side by side.", "While one sign of carrier conducts, the coefficient depends on how the relaxation time changes with energy, and not on its length. The second set of values has scattering in proportion to the density of states, which in doped crystals missed measurements by more, nearly always falling short, and sometimes had the wrong sign.", "Doping only moves the Fermi level in the static crystal's bands, which is crude at 10²¹ per cm³. Phonon drag and polarons are left out, and whether the crystal can be so doped or so heated isn't calculated.", "The remaining notes are on the crystal's structure and ground state.", "r²SCAN puts Cu's and Ag's filled d levels too high, so such a compound's gap is typically 0.6 to 1.1 eV too narrow, and can close."], "caution": "Some of these results are doubtful; see the notes after them.", "structure": {"cell": {"a": 5.754, "c": 10.812}, "sites": [["Ag", "2a", 0, 0, 0], ["Ag", "2c", 0, 0.5, 0.25], ["Mg", "2b", 0, 0, 0.5], ["Ge", "2d", 0, 0.5, 0.75], ["S", "8g", 0.217, 0.2689, 0.6314]], "relaxed_in": "r²SCAN", "starting_structure": "a calculated one, made by putting other elements into a structure from the Materials Project or the Crystallography Open Database and relaxing it with the learned potential PET-OMat"}, "values": {"net_doping_per_cm3": [1e+18, 1e+19, 1e+20, 1e+21], "seebeck_coefficient_microvolt_per_K": {"300 K": [701, 503, 313, 143], "600 K": [784, 585, 388, 192], "900 K": [816, 617, 419, 221]}, "seebeck_coefficient_with_scattering_by_density_of_states_microvolt_per_K": {"300 K": [558, 362, 182, 86], "600 K": [717, 519, 325, 161], "900 K": [785, 587, 390, 205]}, "seebeck_coefficient_by_axis_microvolt_per_K": {"a": {"300 K": [722, 524, 330, 149], "600 K": [791, 592, 394, 197], "900 K": [820, 621, 423, 224]}, "c": {"300 K": [661, 464, 278, 125], "600 K": [765, 567, 370, 180], "900 K": [804, 606, 408, 211]}}, "conductivity_over_relaxation_time_1e18_per_ohm_m_s": {"300 K": [0.016, 0.16, 1.6, 13], "600 K": [0.012, 0.12, 1.2, 11], "900 K": [0.0099, 0.099, 0.99, 9.3]}, "conductivity_over_relaxation_time_by_axis_1e18_per_ohm_m_s": {"a": {"300 K": [0.016, 0.16, 1.6, 15], "600 K": [0.013, 0.13, 1.3, 12], "900 K": [0.011, 0.11, 1.1, 11]}, "c": {"300 K": [0.017, 0.16, 1.5, 11], "600 K": [0.0098, 0.098, 0.97, 8.4], "900 K": [0.0076, 0.076, 0.76, 7.0]}}, "fermi_level_below_the_valence_band_top_eV": {"300 K": [-0.13, -0.07, -0.01, 0.07], "600 K": [-0.34, -0.22, -0.1, 0.03], "900 K": [-0.57, -0.39, -0.21, -0.02]}, "conductivity_mass_in_electron_masses": {"300 K": [1.8, 1.8, 1.8, 2.1], "600 K": [2.4, 2.4, 2.4, 2.6], "900 K": [2.8, 2.8, 2.9, 3.0]}, "seebeck_mass_in_electron_masses": {"300 K": [5.0, 5.0, 5.2, 5.7], "600 K": [4.7, 4.7, 4.7, 4.5], "900 K": [4.0, 4.0, 4.0, 3.8]}, "highest_power_factor_over_relaxation_time_1e10_W_per_m_K2_s": {"300 K": 28, "600 K": 41, "900 K": 45}, "doping_at_that_power_factor_per_cm3": {"300 K": 8e+20, "600 K": 1e+21, "900 K": 1e+21}, "seebeck_coefficient_at_that_power_factor_microvolt_per_K": {"300 K": 159, "600 K": 192, "900 K": 221}, "gap_of_these_bands_eV": 2.42}, "ground_state": {"method": "r²SCAN", "program": "dft", "energy_above_hull_meV_per_atom": 3, "magnetic_order": "none"}, "notes_on_the_results": {"notes": ["The bands are r²SCAN's, corrected by a fit to HSE06's own levels at 44 k-points. Near the edges the fit misses a point that is left out of it by about 1 meV, on average.", "The bands have a gap of 2.42 eV, against a gap of 1.73 eV in r²SCAN with spin–orbit coupling.", "Within 0.3 eV of their top, the valence bands have maxima at Γ (one valley), at a point near k = (0.54, 0.04, 0) (4 valleys, with one spin, 0.05 eV lower), at a point near k = (0.54, 0.04, 0) (4 valleys, with one spin, 0.07 eV lower), at Γ (one valley, shared by 2 bands, 0.20 eV lower) and further off at other points. Here k is in the reciprocal axes of the conventional cell. Valleys with a barrier of under 15 meV between them count as one. Where the coupling parts the spins, a valley that is named for a point may lie beside it.", "The highest power factor is sought among the dopings of 10¹⁷ to 10²¹ per cm³ that give the coefficient the carriers' own sign, and leave the Fermi level within 0.5 eV of the gap. At 600 and 900 K it is still rising at one of those limits."], "on_the_method": {"known_error": "In our only tests with gaps over 1 eV in r²SCAN, on three oxides and TiCoSb, whose gaps reach 2.2 eV, it fell short of all 14 measured coefficients, typically by a third."}}, "run_times": {"this_property": ["r²SCAN+SOC single point with band energies, 4 runs (8 atoms, 4×4×4 k-mesh): from 16 s (bands at 39 k-points) to 41 s (bands at 169 k-points) on 16 vCPUs (AMD EPYC), summing to 96 s.", "r²SCAN+SOC single point with band energies, 2 runs (8 atoms, 4×4×4 k-mesh): 19 s (bands at 6 k-points) and 20 s (bands at 4 k-points) on 4 vCPUs (AMD EPYC).", "Gaussian-process model of a hybrid's correction to the bands, 3 runs: 2 s each on 4 vCPUs (AMD EPYC), summing to 6 s.", "HSE06+SOC single point with band energies, 2 runs (8 atoms, 3×3×3 k-mesh, light settings): 1.9 min (bands at 17 k-points) and 3.4 min (bands at 21 k-points) on 16 vCPUs (AMD EPYC).", "BoltzTraP2, band interpolation and Boltzmann transport (8 atoms, 12 bands, 253 irreducible k-points): 7 s on 4 vCPUs (AMD EPYC).", "BoltzTraP2, band interpolation and search for valleys (8 atoms, 12 bands, 253 irreducible k-points): 4 s on 4 vCPUs (AMD EPYC).", "Together these used 1.9 vCPU-hours."]}}